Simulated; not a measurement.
{"formula": "CdGeAs2", "space_group": "I-42d", "property": "the elastic constants, and the bulk, shear and Young's moduli", "method": {"name": "small strains, starting from the crystal as relaxed in LDA", "program": "our DFT code", "run_in": "LDA", "as_run": ["Our DFT code strained the relaxed crystal, in LDA."], "in_general": "The cell is strained slightly along each independent direction, its atoms are relaxed, and the elastic constants are read from the stresses, in the ground state's own method and magnetic order. The moduli are Hill's means for a dense polycrystal at 0 K. They say how a perfect crystal gives at first, and nothing of when it yields or breaks. Our DFT code, VASP or ABINIT gives the forces and stresses, and our own scripts fit the constants to them. Outside our DFT code they also relax the atoms, and they correct VASP's stress for its cutoff."}, "notes": ["Our DFT code strained the relaxed crystal, in LDA."], "values": {"bulk_modulus_in_GPa": 66, "shear_modulus_in_GPa": 31, "Young's_modulus_in_GPa": 80}, "structure": {"cell": {"a": 5.876, "c": 11.224}, "sites": [["Cd", "4a", 0, 0, 0], ["Ge", "4b", 0, 0, 0.5], ["As", "8d", 0.274, 0.25, 0.125]], "relaxed_in": "LDA", "starting_structure": "a calculated one from the Materials Project"}, "notes_on_the_results": {"notes": ["Elastic constants in GPa (atoms relaxed under strains of about 1%, x along a and y in the plane of a and b): C₁₁ = 95.5, C₁₂ = 51.8, C₁₃ = 52.3, C₃₃ = 86.5, C₄₄ = 41.9, C₆₆ = 41.2.", "A polycrystal, by Hill's mean: bulk modulus 65.5 GPa, shear modulus 31.1 GPa, Young's modulus 80.5 GPa, Poisson's ratio 0.30."]}, "run_times": {"this_calculation": ["Our DFT code, LDA relaxation in a fixed cell for the elastic constants, 4 runs (8 atoms, 12×12×12 k-mesh, 4 steps): 50 s to 2.6 min each on 16 vCPUs, summing to 5.5 min."]}}